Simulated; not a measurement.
{"what": "One Ar atom of 75 eV hits a rearranged form of amorphous Si₃N₄ with NH₂ and NH, along the normal, as an ion from a plasma would", "aimed_at": "a point 0.1 Å from the highest Si atom", "series": "Other records change one of the energy, the projectile, the angle, the aim and the surface.", "method": "Born–Oppenheimer dynamics on r²SCAN forces from plane-wave PAW DFT in VASP, at a cutoff of 400 eV, with the PAW files Si_GW, N_GW_new, H_GW and Ar_GW, the Γ point, Gaussian smearing of 0.08 eV and no dipole correction. Our script moved the atoms by velocity Verlet, with a varying time step. The slab was relaxed in r²SCAN, to forces of 0.04 eV/Å, and starts at rest, with no thermal or zero-point motion. The Ar arrives as a neutral atom with 75 eV far from the surface, and stands for an ion that has been neutralised on its way in. The atoms at the slab's back are on weak springs, with friction and a mass of at least 16 daltons, so that they take up the shock as a deep solid would. Atoms over 6.1 Å to the side of the first contact have a weaker friction, which takes up what would have spread sideways, unless the projectile has touched them or they're off their sites. Spin-polarised states are tried as atoms come loose. They're also tried every 70 steps while a bond is broken. From 124 fs on, up to 32 more trials come every four steps while a recoil of B, C, N, O, S, Se, Mo or W that has been torn from its bonds has no moment, or has come back with a high spin (when a lower one is tried), and up to 20 of them every ten steps while a bond is broken and there's no spin. A torn recoil counts as loose. If a trial's state is lower, and the atom or group that gains the moment is loose, that gets the difference back as motion, having been pulled back by too high a state. Otherwise the difference is lost. Whatever comes clear of the slab is taken out of the cell, and its energy is corrected for the rest of its way by calculating it and the slab apart. The run ends 60 fs after the last atom had 1 eV or was on its way out, or at a limit of time or steps. It goes on for up to 510 fs after the hardest collision while a halogen, or a projectile heavier than He, is driven in and most of the energy is potential, since it may then rebound. If a bond has changed, an atom other than H is over 2 Å from its place, or the slab has gained or lost an atom, it's then relaxed with its back held, which is a sudden quench.", "surface": "The slab was cut from a glass that learned NEP potentials quenched from the melt, and that r²SCAN+rVV10 relaxed to zero stress. Its lower part is held, and the cut bonds there are capped with H. The learned PET-MAD-S 1.6 annealed both the glass and the slab's top, and r²SCAN+rVV10 then chose among several forms. This is one patch of 1.2 nm² of one glass, whose sites differ from each other and from other patches'. Its top has tetrahedra that share an edge, which may be unusually reactive. All that, and any count in its name, describes the surface as it was first made. A further search with nothing added, on learned potentials and then in DFT, found a rearranged form, which is the start here. Its energy against the first, in eV a cell, is -0.89 in r²SCAN+rVV10, -1.07 in RPBE and -0.80 in rev-vdW-DF2. Back bonds broken: 3 Si–N. New ones: 2 Si–N. It has 2 more NH and 1 fewer NH₂. Pairs of tetrahedra that share an edge, which may be unusually reactive: 6, against 5 at first. A real surface needn't have this form. For this impact it was repeated sideways, to 2 times the area. The cell is Si₆₂N₉₂H₅₆, over 233 Å², and 10.2 Å thick. Here only 54 atoms count as its back, and the rest are free.", "known_errors": "This is one trajectory, and no yield or mean. The first collision changes smoothly with the aim and the energy, but what leaves and what damage stays can change wholly with a shift of a few tenths of an Å, as a real surface's vibrations would bring. The surface is undamaged, where one under a plasma is soon disordered. The electrons stay in their ground state, so an ion's neutralisation energy and any heating of the electrons are left out. Along the part of its path that lies no more than 1 Å outside the slab, Lindhard and Scharff's formula puts the projectile's loss to them at 1.6 eV (2% of its energy), which is only a rough guide for so slow an atom, and ignores the slab's gap, which should lessen it. The usual cells' sizes and frictions were tested with the learned potential NEP89 and a ZBL repulsion, on 780 impacts of Ar at 25 to 75 eV on 13 surfaces, against cells of about 800 to 1,500 atoms, which for the amorphous ones were wider but no deeper. The projectile's fate was the same in 97%, and the energy that it kept differed by a mean 0.4% of the impact's. Where either cell lost an atom off its top, both lost as many in about 70%. The counts of broken bonds differed by 28% of their mean. This sort of impact hasn't been checked against measurements.", "doubts": ["Some of these results are doubtful; see the notes after them."], "depths": "Depths count down from the host's top, which is the highest atom of its own elements in the slab at rest, outside any loose molecule, and are negative above that. Bonds are judged by distance.", "first_atoms_near_the_line_of_flight_in_r²SCAN": [{"atom": "H", "depth_Å": -0.73, "off_the_line_by_Å": 0.6, "bonded_to": "1 N", "its_shortest_bond_Å": 1.01, "Bader_charge_e": 0.49}, {"atom": "N", "depth_Å": 0.0, "off_the_line_by_Å": 0.66, "bonded_to": "1 Si and 2 H", "its_shortest_bond_Å": 1.01, "Bader_charge_e": -1.77}, {"atom": "H", "depth_Å": -0.02, "off_the_line_by_Å": 1.68, "bonded_to": "1 N", "its_shortest_bond_Å": 1.02, "Bader_charge_e": 0.53}, {"atom": "Si", "depth_Å": 1.51, "off_the_line_by_Å": 0.1, "bonded_to": "4 N", "its_shortest_bond_Å": 1.69, "Bader_charge_e": 3.07}], "the_hardest_collision": {"about": "The step with the greatest force on the projectile, before anything had left. Its potential energy counts from the slab at rest and the projectile far away, and is a single point in each method on r²SCAN's structures.", "fs": 26.5, "depth_Å": 0.42, "nearest_atom": "Si", "distance_Å": 1.46, "r²SCAN_force_eV_per_Å": 53.3, "the_projectile's_kinetic_energy_eV": 16.08, "potential_energy_eV": {"r²SCAN": 27.52, "r²SCAN+rVV10": 27.28, "PBEsol": 26.24, "RPBE": 27.91}, "the_methods'_spread": "1.67 eV, which is 2% of the impact's energy"}, "afterwards": {"about": "The slab was relaxed in r²SCAN to forces of 0.07 eV/Å, which can leave a few tenths of an eV of strain. The lasting energy is that of this slab, and of each atom or group that was taken out, relaxed and at rest, over the untouched slab's and the free projectile's. The other methods' are single points on r²SCAN's structures.", "lasting_energy_eV (negative is downhill)": {"r²SCAN": 8.65, "r²SCAN+rVV10": 8.64, "PBEsol": 8.33, "RPBE": 7.93}, "methods_on_its_sign": "they agree", "starting_places_with_no_like_atom_within_1_Å": "2 Si, 4 N and 7 H", "net_moment_before_and_after_μB": [0.0, 1.0], "the_furthest_moves_of_over_1_Å": ["N from 0.42 0.51 0.00 to 3.17 3.30 -1.41", "Si from -0.09 -0.03 -1.51 to -0.01 -0.50 -4.71", "N from 3.40 2.37 -5.85 to 1.64 2.72 -3.54", "N from 2.73 2.57 -3.15 to 3.31 2.39 -5.79", "H from -2.51 2.29 -3.80 to -1.42 2.01 -1.36", "H from 1.14 1.23 0.02 to 2.63 2.78 -0.72", "H from 3.62 3.94 -0.24 to 5.35 3.85 0.65", "N from 3.70 2.96 -0.50 to 5.57 3.07 0.04", "H from 4.27 2.47 0.19 to 5.98 2.28 0.52", "H from 3.03 -6.92 -0.24 to 2.57 -8.55 -0.12"]}, "starting_structure": {"about": "36 atoms at and beneath the first contact, relaxed in r²SCAN. All places are in Cartesian Å, with x and y from the aim, and z from the host's top. The line of flight crosses x = y = 0 at z = -1.51.", "cell": [[-10.136, 10.854, 0.0], [-11.321, -10.854, 0.0], [0.0, 0.0, 24.2]], "r²SCAN_gap_on_these_k-points_eV": 4.22, "atoms": ["H 0.58 -0.17 0.73", "H 4.27 2.47 0.19", "H 1.14 1.23 0.02", "N 0.42 0.51 0.00", "H 3.62 3.94 -0.24", "N 3.70 2.96 -0.50", "H 3.55 -1.72 -0.78", "H -2.10 -1.49 -1.05", "H 1.62 4.81 -1.13", "H 3.09 -3.88 -1.33", "H 0.36 3.77 -1.36", "N -1.15 -1.44 -1.40", "N 3.35 -1.00 -1.45", "Si -0.09 -0.03 -1.51", "N 0.96 4.46 -1.81", "H -1.00 2.10 -2.11", "Si 4.18 2.64 -2.12", "H 0.01 -4.49 -2.41", "N -0.42 1.36 -2.50", "Si 4.49 -0.31 -2.51", "H -2.31 -0.06 -2.60", "N 0.77 -0.95 -2.66", "N -3.27 -0.33 -2.77", "Si -0.45 -2.13 -2.84", "Si 2.36 -1.18 -2.88", "N 0.24 -3.67 -2.98", "N -3.28 2.45 -3.13", "Si -4.21 1.06 -3.14", "N 2.73 2.57 -3.15", "Si 1.69 3.96 -3.30", "N 2.74 -2.64 -3.67", "N 3.28 0.00 -3.70", "H -2.51 2.29 -3.80", "Si -0.05 1.66 -4.17", "N -1.26 -1.92 -4.34", "N 1.21 0.83 -5.03"]}, "notes_on_the_results": {"doubts": ["The run reached its limit of steps at 248 fs, while an atom was still fast or loose or might rebound, so more might yet have happened."]}, "run_times": ["r²SCAN relaxation in VASP (210 atoms): 3,428 s on 32 vCPUs (Intel Xeon).", "single points of a free atom or molecule in VASP, in several spin states (r²SCAN), 2 runs (1 atoms): 30 to 32 s each on 16 vCPUs (AMD EPYC).", "a leg of a r²SCAN trajectory in VASP, 14 runs (211 atoms): 1,665 to 9,501 s each on 32 vCPUs (AMD EPYC, Intel Xeon).", "single points in VASP (r²SCAN, r²SCAN+rVV10, PBEsol, RPBE), 3 runs (209 to 211 atoms): 425 to 1,458 s each on 32 vCPUs (AMD EPYC, Intel Xeon).", "single points of a free atom or molecule in VASP, in several spin states (r²SCAN, r²SCAN+rVV10, PBEsol, RPBE), 2 runs (1 atoms): 54 to 65 s each on 16 vCPUs (AMD EPYC).", "r²SCAN relaxation in VASP, after an impact, 2 runs (209 atoms): 8,684 to 14,642 s each on 32 vCPUs (Intel Xeon).", "r²SCAN single point in VASP, with Bader's charges by critic2 (210 atoms): 296 s on 32 vCPUs (AMD EPYC)."]}